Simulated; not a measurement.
{"formula": "Pd2OF2", "space_group": "P1", "property": "refractive index and optical absorption", "method": {"name": "r²SCAN by independent particles, moved to HSE06's gap, without excitons, local fields, phonons or spin–orbit coupling", "program": "dft", "known_error": "In our tests on 54 crystals with direct gaps over 1.2 eV, it missed the refractive index measured below the gap by 3% on average, while Abbe numbers were about a quarter too high, and absorption near the edge was often only half the measured."}, "notes": ["The onsets share the error of HSE06's gap. We have no test on such crystals, and in our tests on nine compounds of Pd, Pt or Ir without moments, none an oxide, fluoride or chloride, HSE06 missed the measured gap by 0.3 eV on average, either way.", "Coordinates of k are in the reciprocal axes of the conventional cell."], "caution": "Some of these results are doubtful; see the notes after them.", "values": {"refractive_index_at_long_wavelengths": 3.0, "electronic_permittivity": 9.02, "refractive_index_at_589_nm": 2.38, "refractive_index_at_589_nm_by_polarisation": {"at 26° from a": 1.88, "at 31° from c": 2.43, "at 26° from b": 2.8}, "birefringence_at_long_wavelengths": 0.622, "birefringence_at_589_nm": 0.929, "abbe_number": null, "onset_of_direct_absorption_at_1_per_μm_eV": 1.5, "onset_above_band_gap_eV": 0.23, "onset_of_direct_absorption_at_10_per_μm_eV": 1.65, "direct_absorption_at_589_nm_per_μm": 21, "efficiency_of_an_ideal_solar_cell_0.5_μm_thick_by_direct_absorption_percent": 25.8}, "structure": {"cell": {"a": 4.698, "b": 5.317, "c": 5.832, "alpha": 77.74, "beta": 72.34, "gamma": 82.44}, "sites": [["Pd", "1a", 0, 0, 0], ["Pd", "1a", 0.1703, 0.5443, 0.6361], ["Pd", "1a", 0.4435, 0.3321, 0.9977], ["Pd", "1a", 0.684, 0.0355, 0.6287], ["O", "1a", 0.8459, 0.2898, 0.7746], ["O", "1a", 0.8827, 0.7715, 0.8281], ["F", "1a", 0.0348, 0.2498, 0.2081], ["F", "1a", 0.1801, 0.7157, 0.1953], ["F", "1a", 0.4566, 0.2985, 0.4303], ["F", "1a", 0.5204, 0.7744, 0.5094]], "relaxed_in": "r²SCAN", "starting_structure": "a calculated one from the Open Quantum Materials Database"}, "ground_state": {"method": "r²SCAN", "program": "dft", "energy_above_hull_meV_per_atom": 134, "magnetic_order": "none"}, "notes_on_the_results": {"notes": ["Every transition is moved up by 1.10 eV, which makes the least direct gap 1.50 eV, as in HSE06. The band gap in HSE06 is 1.28 eV, and without phonons nothing is absorbed between the two.", "The transition across r²SCAN's least direct gap, at a point near k = (0.42, 0.45, 0.29), is weak: its Kane energy 2|p|²/m is 0.03 eV, as a mean over polarisations. No transition at that point up to 3.0 eV higher has a mean Kane energy of 1 eV.", "The polarisations' onsets lie close together: their spread, from where one reaches 1 per μm to where all do, is 0.06 eV.", "Up to 9 eV, the mean ε₂, smoothed by 0.1 eV, has peaks of 13 at 1.8 eV, 9.3 at 2.7 eV and 4.7 at 7.4 eV.", "Light of 589 nm lies above the direct gap, so the index there is the real part of a complex one, which we haven't tested and which can change fast with the wavelength. The mean index rises by 0.3818 from 656 to 486 nm, for an Abbe number of 3.7, which doesn't count, since the crystal absorbs at or near those wavelengths.", "Sunlight (AM1.5G) offers 36.4 mA/cm² above the band gap of 1.28 eV, of which a film 500 nm thick on a mirror, with no reflection at its front, absorbs 28.8 by direct transitions. With only the radiative loss of a perfect absorber with that gap, a film's efficiency would be 25.8%. That is as uncertain as the absorption near the edge.", "The shift exceeds the gap that it corrects, so the strength of the absorption near the edge is uncertain. Local fields would lower the index and the absorption most for light polarised perpendicular to its layers. In our tests on four layered semiconductors, that index less the one within the layers was 0.2 to 0.6 too high, so a large birefringence may be half the real one, and a small one many times too small or of the wrong sign.", "The remaining notes are on the crystal's structure and ground state.", "Another structure of this formula, one from OQMD in space group I4_1/amd, lies 26 meV per atom below the crystal.", "In r²SCAN, a gap as narrow as this crystal's is often half the real one, or less."]}, "run_times": {"this_property": ["HSE06 single point with band energies (10 atoms, 112 k-points, bands at 8 k-points): 38 s on 16 vCPUs (AMD EPYC).", "r²SCAN single point with independent-particle optics (10 atoms, 270 k-points, 135-point k-mesh for the optics, 106 bands, k·p interpolation between the k-points): 29 s on 16 vCPUs (AMD EPYC).", "r²SCAN single point with independent-particle optics (10 atoms, 270 k-points, 1 k-point for the optics, 33 empty bands): 27 s on 16 vCPUs (AMD EPYC).", "Together these used 25 vCPU-minutes."]}}